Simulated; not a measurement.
{"step": "MoF3* → MoF2* + F*", "face": "β-Mo₂N(001)", "about": "Part of a network of reactions for the thermal atomic layer deposition of Mo2N on itself. The slab was cut from the crystal at rev-vdW-DF2's lattice (a = 4.244, c = 7.987 Å), and is 10.3 Å thick, with its lowest 67% of atoms held and Mo and N outermost. In rev-vdW-DF2 it had the lowest surface energy of 12 endings with the film's own formula, of 8 low-index faces that aren't polar, each in its smallest cell. In rev-vdW-DF2's tests of this slab with Cl, CO and an adatom, a finer k-mesh than the energies' moved an energy of adsorption by up to 0.03 eV (1.3%), a wider cell (where the site was the same) by 0.01 eV (0.4%), and more held layers by 0.01 eV (0.6%), where the percentages are of those energies' mean size. In rev-vdW-DF2 3.5% of the bulk crystal's phonon modes are imaginary, down to 125i cm⁻¹, so it may distort, though this slab didn't. By that functional's static energies this ending would take up more N wherever the film is stable, so a lone fragment here binds to a face that would probably be partly covered. Vibrations are taken on a rigid slab, so by the reduced mass the stretch of a bond to one of its N, other than H's, can be a quarter or more too low. The film is taken to be this form of the crystal, though it may grow in another, or be amorphous.", "method": "Plane-wave PAW DFT in our DFT code. rev-vdW-DF2 made the structures and vibrations, from starts that learned potentials proposed, and r²SCAN+rVV10, optB88-vdW and RPBE are single points on those structures. optB88-vdW is close kin to rev-vdW-DF2, so their agreement shows little, and RPBE has no dispersion, so it binds large fragments too weakly. A star marks what is adsorbed. Each fragment is alone in its cell on a clean face, where a film that grows is crowded and rough. Energies are electronic, with no zero-point energy unless they say so. The slab is Mo72N36, with its lowest 72 atoms held, in a cell of 1.08 nm² by 27.5 Å, with a dipole correction. Its k-mesh is 2×2 shifted for structures and 3×3 shifted for energies, which are extrapolated from a Gaussian smearing of 0.2 eV. Each energy had a search for lower electronic states. rev-vdW-DF2's also tested for a magnet, and the other methods have spin only where it found one. Wavenumbers are with the slab held still, so by the reduced mass the stretch of a bond to one of its atoms is too low, by up to about half where that atom is much the lighter. Reactants and products are each at their lowest found, and apart, from runs that aren't among those timed here. Atoms count as bonded within 1.22 times the sum of their covalent radii plus 0.1 Å, and hollows of different stacking aren't told apart.", "search": "The learned potential PET-MAD began 18 scans and 40 guesses with the bonds half made, and refined the lowest, which it also tried at 24 other places. Another learned potential climbed from 32 copies of the lowest tops. DFT tried 3 of the lowest paths, and a lower one may exist. Moves between sites and conformers are taken to be faster than the step. One calculator jumped between all these structures, which is the likely cause of any warning on its trajectory's energy.", "known_errors": ["Against 15 barriers of small molecules on Ru, Rh, Ir and NiAl, derived from measurements (three are those of functionals that match molecular beams, one of them RPBE), the mean absolute error was 0.41 eV (46% of the mean size) in rev-vdW-DF2, 0.50 (55%) in r²SCAN+rVV10, 0.35 (39%) in optB88-vdW and 0.16 (18%) in RPBE. On average rev-vdW-DF2 put the 7 from the gas 0.56 eV (77%) too low, the 5 splittings on the surface 0.29 eV (31%) too low and the 3 recombinations 0.28 eV (22%) too high. In rev-vdW-DF2, 29 differences between them of over 0.2 eV (0.87 on average) were 58% off, and 86% had the right sign. So rev-vdW-DF2 missed our pass mark (0.2 eV and 25%, with differences under 50% off and 85% right in sign). RPBE met it. Trends between faces are barely tested. No measured case had a halogen, a precursor or a large ligand, or was on Mo or a silicide.", "In all 26 whole reactions that were checked against tabulated enthalpies (of metal halides, carbonyls and RuO₄), all four methods put the way from the gaseous precursor to the film too far uphill, by a mean 1.6 to 1.9 eV a molecule (47% to 57% of the mean size). Their spread doesn't show this error, and how it's shared among the steps is unknown.", "A random 162 steps were searched again on PET-MAD alone, about three times as hard and from another seed. In rev-vdW-DF2 its top was over 0.1 eV lower (about 14% of a typical barrier) in 24, and that much higher in 11. Only 10 of the lower ones were converged saddles that lead to the products, and those were at most 0.5 eV lower.", "As a test of the program alone, VASP made r²SCAN+rVV10 single points on the same structures for 1099 steps of smaller fragments without spin. Its barriers differed from our DFT code's by a mean 0.004 eV (0.6% of their mean size), and by at most 0.03."], "outcome": "The top is a saddle that was converged on DFT's forces, with a negative curvature along its mode. DFT relaxations from its two sides gave the structures before and after it. Those could stop at 0.05 eV/Å, so either may be a shelf and no true minimum.", "top_above_the_reactants_eV": {"rev-vdW-DF2": 0.5, "r²SCAN+rVV10": 0.56, "optB88-vdW": 0.4, "RPBE": 0.54, "range": "0.16 eV, 32% of their mean size (0.16 eV without RPBE)"}, "reaction_energy_eV": {"rev-vdW-DF2": 0.01, "r²SCAN+rVV10": 0.06, "optB88-vdW": -0.08, "RPBE": 0.0, "range": "0.14 eV, of values near zero (0.14 eV without RPBE)", "signs": "differ"}, "rates": {"about": "By transition-state theory, at kT/h over the highest in free energy of the top and the two sides, with no tunnelling, diffusion or count of equivalent paths. Where two fragments meet, a constant is per site, and is to be multiplied by both coverages. The adsorbate's atoms vibrate harmonically on a rigid slab, with imaginary modes and those under 50 cm⁻¹ raised to that, which understates the entropy of what is loosely bound.", "°C": [200, 300, 400], "forward": {"rev-vdW-DF2_zero_point_change_to_the_top_eV": -0.03, "rev-vdW-DF2_prefactor_over_the_top_at_300_°C_per_s": "3.6e+12", "log10_rate_constant_per_s": {"rev-vdW-DF2": [7.5, 8.4, 9.1], "r²SCAN+rVV10": [6.8, 7.8, 8.6], "optB88-vdW": [8.6, 9.3, 9.8], "RPBE": [7.0, 8.0, 8.7], "range": [1.8, 1.5, 1.2], "range_without_RPBE": [1.8, 1.5, 1.2]}}, "backward": {"rev-vdW-DF2_zero_point_change_to_the_top_eV": -0.01, "rev-vdW-DF2_prefactor_over_the_top_at_300_°C_per_s": "2.9e+12", "log10_rate_constant_per_s": {"rev-vdW-DF2": [7.4, 8.3, 8.9], "r²SCAN+rVV10": [7.2, 8.1, 8.8], "optB88-vdW": [7.4, 8.3, 8.9], "RPBE": [6.8, 7.8, 8.5], "range": [0.6, 0.5, 0.4], "range_without_RPBE": [0.2, 0.2, 0.1]}}}, "in_rev-vdW-DF2": {"apart": {"MoF3*": "Mo to 4 Mo; F to 1 Mo (×2)", "MoF2*": "Mo to 4 Mo; F to 1 Mo (×2)", "F*": "F to 1 Mo"}, "along_the_path": {"before": {"eV_against_the_top_on_the_structures_mesh": -0.32, "parting_Mo1–F4_Å": 2.32, "bonded": "Mo to 4 Mo; F to 1 Mo (×3)"}, "top": {"eV_against_the_top_on_the_structures_mesh": 0.0, "parting_Mo1–F4_Å": 3.6, "bonded": "Mo to 4 Mo; F to 1 Mo (×3)"}, "after": {"eV_against_the_top_on_the_structures_mesh": -0.46, "parting_Mo1–F4_Å": 5.03, "bonded": "Mo to 4 Mo; F to 1 Mo (×3)"}}, "at_the_top": {"bonds_to_the_slab_Å": {"Mo1–Mo(s)": [2.3, 2.75, 2.76, 3.05], "F2–Mo(s)": [2.14], "F3–Mo(s)": [2.14], "F4–Mo(s)": [2.04]}, "own_bonds_Å": {"Mo1–F2": 2.02, "Mo1–F3": 2.02}, "bader_charge_e": -1.34, "bader_charges_e": {"Mo1": 0.75, "F2": -0.69, "F3": -0.69, "F4": -0.71}, "work_function_eV": {"clean": 4.15, "with_it": 4.36}, "d_band_centre_of_the_bonded_atoms_when_clean_eV": -0.3, "largest_move_of_a_slab_atom_Å": 0.29, "wavenumbers_cm-1": "102i 112 117 155 180 200 221 297 303 401 464 499", "structure_Å": "Mo1 0.00 0.00 1.54; F2 -1.54 1.25 1.88; F3 1.23 -1.56 1.90; F4 -2.81 -2.24 1.49; Mo(s) -1.80 -1.74 -0.21; Mo(s) 1.15 1.13 -0.10; Mo(s) -1.73 1.20 -0.25; Mo(s) 1.11 -1.79 -0.23"}}, "run_times": ["a search for a fragment's poses with the learned potential PET-MAD (112 atoms): 985 s on 16 vCPUs (Intel Xeon).", "a search for a step's saddles with the learned potential PET-MAD (112 atoms): 1,247 s on 16 vCPUs (Intel Xeon).", "rev-vdW-DF2 search for a saddle and its ends in our DFT code, with the learned potential PET-MAD choosing the steps, 2 runs (112 atoms): 901 to 1,056 s each on 16 vCPUs (AMD EPYC).", "rev-vdW-DF2 relaxation of a slab in our DFT code (108 atoms): 56 s on 16 vCPUs (AMD EPYC).", "rev-vdW-DF2 single point on a slab in our DFT code, with a search for lower electronic states, 3 runs (108 to 112 atoms): 31 to 1,487 s each on 16 vCPUs (AMD EPYC, Intel Xeon).", "r²SCAN+rVV10 single point on a slab in our DFT code, with a search for lower electronic states, 2 runs (108 to 112 atoms): 227 to 783 s each on 16 vCPUs (AMD EPYC, Intel Xeon).", "optB88-vdW single point on a slab in our DFT code, with a search for lower electronic states, 2 runs (108 to 112 atoms): 74 to 95 s each on 16 vCPUs (AMD EPYC, Intel Xeon).", "RPBE single point on a slab in our DFT code, with a search for lower electronic states, 2 runs (108 to 112 atoms): 82 to 122 s each on 16 vCPUs (AMD EPYC, Intel Xeon).", "searches for saddles and their ends with a learned potential, and not DFT (112 atoms): 21 s on one shared H100.", "rev-vdW-DF2 force constants of an adsorbate by finite differences in our DFT code (112 atoms): 952 s on 16 vCPUs (Intel Xeon)."]}